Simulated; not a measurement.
{"formula": "Zr2MnB2", "space_group": "P4/mbm", "property": "Bader charges", "method": {"name": "r²SCAN, with Bader's analysis of the density", "program": "our DFT code", "known_error": "In our tests on over 100 crystals, our DFT code's and VASP's mean charges of an element differed by 0.01 e in the median, and by about 0.3 e at most, in perchlorates, where our DFT code's match a calculation with all the electrons."}, "notes": ["A Bader charge is not an oxidation state: in a salt it's usually smaller, and in an alloy it also counts how the atoms share the space.", "Our own script averages the atoms' charges, and gives any maximum of the density on a bond between two like atoms of a non-metal or metalloid to those atoms.", "Electrons between the atoms, as in an electride, count as an atom's unless the density has a maximum there.", "The remaining notes are on the crystal's structure and ground state.", "r²SCAN can give a metal moments that are too large, or that the real one lacks, and can choose the wrong order."], "caution": "The crystal's structure or ground state is in some doubt; see the notes after the results.", "structure": {"cell": {"a": 6.157, "c": 3.539}, "sites": [["Zr", "4g", 0.1809, 0.6809, 0], ["Mn", "2b", 0, 0, 0.5], ["B", "4h", 0.3957, 0.8957, 0.5]], "relaxed_in": "r²SCAN", "starting_structure": "a calculated one from the Alexandria database"}, "values": {"mean_charges_e": {"Zr": 1.5, "Mn": -0.07, "B": -1.47}, "mean_basin_volumes_Å3": {"Zr": 13.2, "Mn": 14.6, "B": 13.0}}, "ground_state": {"method": "r²SCAN", "program": "our DFT code", "energy_above_hull_meV_per_atom": 134, "magnetic_order": "antiferromagnetic"}, "notes_on_the_results": {"notes": ["The remaining notes are on the crystal's structure and ground state.", "In its magnetic order, a distortion strains the crystal by up to 0.6%, which is averaged out in the structure that is given."]}, "run_times": {"this_property": ["Our DFT code, r²SCAN single point with Bader charges (20 atoms, 350 k-points, spin-polarised): 34 s on 16 vCPUs (AMD EPYC)."]}}